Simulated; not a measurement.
{"material": "amorphous SiO₂/largely crystalline HfO₂ with an oxide layer of 75% Sc and 25% In", "family": "dipole layers between amorphous silica and largely crystalline hafnia", "design": {"dopant": "Sc", "codopant": "In", "share": 25}, "added_cations_1e14_per_cm2": {"In": 1.81, "Sc": 5.44}, "method": "Learned potentials made this structure. NEP89 quenched the two films, and PET-MAD relaxed them, and then, with every mass set to 25 u, melted the middle of the stack at 5000 K, held it at 3200 K for 4.5 ps, cooled it to 1400 K in 9 ps and then to 100 K, and relaxed it. r²SCAN at 500 eV (PAW, Γ point, dipole correction) then relaxed it for up to 12 steps, towards 0.12 eV/Å. Atoms tagged 0 stayed where the potentials put them, and those tagged 2 moved as one body. The undoped stacks' and crystalline oxides' values were calculated beforehand in the DFT code, with the same PAW files. A threshold shift is the vacuum step of a blank, which is the same stack with a layer of HfO₂, less this stack's.", "check_against_measurements": "This method missed its check: for six elements, differences between mean shifts were 0.32 V off, where 0.25 was allowed and predicting no change gives 0.44. That supports a large change's direction, and not its size. The other quantities are unchecked. No measured shift was compared for In. Measured with Sc alone, in other stacks: −0.05 V for a whole film of its oxide, with fixed charge taken out (Adachi et al., ECS Transactions 11(4), 157, 2007).", "limits": "There is no silicon channel, gate metal or fixed charge, and the layer was put at the interface by hand. The potentials have no explicit long-range electrostatics. PET-MAD's energies favour large dipoles more than r²SCAN's do, so it probably exaggerates differences between layers. The slab's free faces can set its gap. The melt's height is fixed by an assumed volume for each oxide, which the added thickness mostly repeats.", "note": "This is one small glass. Its step scatters from glass to glass by 0.6 to 1.2 V, depending on the layer, so only the mean of many is a prediction. A state's shares are as the DFT code divides it among the atoms, and another division would give other shares.", "zero_of_the_shifts": "The blank only adds HfO₂ to HfO₂, which should shift nothing, yet its vacuum step lies 0.26 ± 0.05 V from that of the stack with no layer, for an unknown cause. So the zero of these shifts is unsure by about that much, and those from the blank were mostly more negative than the measured ones. This layer's mean shift is negative from the blank and positive from the stack with no layer, so the calculation doesn't show which way it moves a threshold.", "threshold_shift_of_all_cells_V": {"mean": -0.006, "standard_error": 0.071, "cells": 124, "mean_from_the_stack_with_no_layer": 0.261}, "r2SCAN": {"vacuum_step_hafnia_less_silica_eV": -2.201, "slab_gap_eV": 3.382, "highest_filled_state_shares": {"O": 0.95, "Si": 0.02, "Hf": 0.0, "Sc": 0.01, "In": 0.01}, "lowest_empty_state_shares": {"O": 0.51, "Si": 0.01, "Hf": 0.2, "Sc": 0.06, "In": 0.23}, "threshold_shift_V": 0.778, "largest_force_left_eV_per_angstrom": 0.109, "dopants": {"In": {"effective_coordination_number": 3.79, "oxygen_bond_angstrom": 2.069, "share_of_its_oxygens_on_Si": 0.44, "share_of_its_oxygens_on_Hf": 0.44}, "Sc": {"effective_coordination_number": 4.79, "oxygen_bond_angstrom": 2.067, "share_of_its_oxygens_on_Si": 0.36, "share_of_its_oxygens_on_Hf": 0.56}}, "Si_O_Si_bridges": 42, "oxygens_on_one_Si": 12, "O_O_bonds": 0}, "structure_from_the_learned_potentials": {"cell_angstrom": [10.5, 10.5, 29.0], "elements": "O O Si O O O O O O Si Si O Si Si Si O O O Si O O O Si O O O Si Si O O Si O O O Si O Si O O Si O O O O O Si O Si O Si Si O O Si Si Si O O O O O Si O O O O Si Si O O O O Hf Hf O Hf O O Hf O Hf O O Hf Hf O Hf O Hf O O O O O O Hf O O O O O Hf O Hf O O Hf Hf O O Hf O O O O O O O O O Hf O O O O Hf O O Hf Hf Hf O O Hf O Hf Hf O O O O O Hf O O Sc O O O Sc Sc O In O Sc O O O O Sc O O Sc In", "tags": "10000100011111010100010000011110100100011101110110011100100100010010101011121212111122212122221111112211112121212221212212112212111122222222112211111111111111111111", "positions_angstrom": [[5.14, 4.32, 10.244], [2.27, 1.735, 8.493], [4.449, 5.534, 6.295], [8.019, 7.15, 5.303], [8.524, 3.012, 6.527], [2.181, 5.235, 10.921], [5.318, 6.712, 5.555], [0.569, 9.319, 8.743], [6.514, 10.289, 7.793], [2.99, 0.793, 9.617], [0.407, 0.132, 13.599], [5.573, 8.703, 9.597], [1.552, 1.98, 11.681], [4.436, 1.859, 11.919], [6.81, 8.898, 8.611], [8.885, 6.294, 13.317], [5.598, 1.404, 5.93], [8.308, 9.081, 9.273], [6.651, 0.181, 6.195], [6.735, 7.722, 7.501], [9.37, 0.597, 7.946], [3.101, 7.352, 9.676], [8.494, 4.187, 7.64], [1.124, 5.967, 8.418], [9.398, 8.479, 6.994], [2.342, 7.92, 7.272], [1.857, 1.486, 6.905], [9.602, 3.208, 10.313], [4.345, 1.341, 10.353], [8.151, 9.172, 15.057], [8.349, 5.034, 12.442], [7.057, 4.287, 8.34], [7.73, 1.38, 13.819], [2.818, 5.676, 6.201], [5.484, 4.293, 8.685], [1.325, 6.022, 18.067], [4.62, 2.615, 6.428], [8.17, 0.663, 5.758], [8.886, 5.684, 7.224], [4.397, 7.964, 10.404], [1.942, 0.632, 10.87], [5.099, 6.789, 11.169], [1.88, 10.378, 6.673], [4.973, 8.853, 14.145], [0.659, 2.87, 10.714], [1.741, 6.404, 9.92], [4.791, 5.529, 7.891], [6.817, 2.725, 13.675], [3.888, 8.929, 11.667], [1.972, 9.331, 7.907], [1.638, 6.504, 6.952], [8.649, 1.987, 10.763], [5.866, 2.544, 12.306], [5.406, 5.279, 11.547], [9.27, 1.555, 6.623], [6.573, 7.714, 5.881], [0.735, 7.411, 10.699], [0.367, 1.914, 6.346], [4.869, 4.063, 5.696], [6.401, 9.906, 12.065], [4.868, 2.918, 8.029], [9.285, 6.987, 6.341], [3.149, 9.836, 8.899], [6.988, 5.397, 11.712], [9.59, 3.572, 8.668], [6.321, 9.27, 5.408], [4.978, 9.672, 12.775], [9.541, 9.507, 8.25], [9.343, 4.526, 11.271], [3.066, 2.214, 6.108], [1.227, 0.628, 18.119], [0.346, 6.641, 5.95], [4.692, 4.374, 19.544], [8.415, 4.299, 19.61], [6.445, 0.443, 16.217], [3.086, 0.689, 22.16], [8.019, 2.63, 18.772], [8.336, 9.78, 21.681], [4.729, 9.794, 19.353], [6.585, 7.376, 23.694], [9.889, 1.904, 18.285], [8.418, 5.454, 17.947], [10.071, 5.78, 20.008], [5.113, 1.903, 16.43], [10.086, 5.936, 22.171], [3.082, 4.562, 23.645], [8.339, 3.272, 23.268], [10.113, 6.988, 16.142], [4.837, 8.523, 23.265], [1.581, 4.258, 14.766], [1.337, 7.052, 21.879], [4.835, 1.807, 21.874], [4.836, 7.055, 21.876], [3.084, 9.813, 23.628], [4.304, 0.391, 17.807], [8.432, 9.732, 19.424], [2.949, 3.249, 19.784], [10.03, 0.473, 20.072], [5.222, 8.257, 18.019], [5.884, 2.963, 14.964], [10.084, 7.375, 23.694], [3.086, 5.936, 22.171], [2.926, 8.579, 19.292], [1.325, 4.48, 19.488], [3.1, 2.019, 16.21], [4.916, 2.896, 18.171], [6.585, 5.939, 22.168], [2.854, 1.852, 18.301], [10.09, 2.122, 23.688], [6.862, 6.978, 16.03], [8.336, 8.526, 23.266], [1.918, 6.6, 13.541], [8.341, 4.531, 21.688], [1.34, 1.806, 21.869], [1.332, 9.778, 21.681], [6.558, 5.348, 19.942], [6.588, 9.818, 23.637], [2.886, 7.227, 16.272], [4.842, 9.779, 21.682], [10.091, 4.564, 23.645], [1.328, 9.818, 19.602], [3.086, 2.119, 23.694], [6.579, 10.468, 19.888], [10.393, 8.533, 19.2], [4.832, 4.528, 21.689], [4.836, 3.272, 23.269], [1.274, 3.176, 17.789], [6.587, 4.565, 23.639], [3.307, 6.985, 18.105], [8.522, 7.29, 14.988], [9.884, 6.858, 18.233], [4.794, 5.618, 17.974], [8.335, 7.055, 21.877], [10.088, 0.687, 22.161], [6.586, 2.125, 23.69], [1.336, 8.522, 23.266], [6.586, 0.69, 22.163], [3.089, 7.372, 23.697], [10.086, 9.816, 23.636], [8.338, 1.806, 21.875], [1.651, 9.637, 13.571], [3.134, 5.75, 19.98], [1.339, 3.271, 23.267], [1.336, 4.527, 21.686], [3.099, 0.535, 20.045], [1.482, 6.202, 15.404], [0.038, 0.489, 15.12], [9.724, 10.149, 12.623], [4.514, 4.885, 12.808], [1.081, 2.535, 15.608], [8.566, 0.641, 15.678], [9.655, 2.401, 16.381], [1.732, 8.195, 12.245], [3.0, 2.729, 12.077], [8.074, 0.49, 11.981], [7.924, 3.892, 13.522], [4.265, 0.643, 12.976], [8.831, 0.172, 17.739], [0.902, 1.681, 13.133], [6.634, 6.582, 18.013], [10.224, 3.284, 19.808], [8.026, 7.93, 18.647], [2.574, 4.826, 12.809], [5.986, 8.96, 15.879]]}, "structure_after_r2SCAN": {"cell_angstrom": [10.5, 10.5, 29.0], "elements": "O O Si O O O O O O Si Si O Si Si Si O O O Si O O O Si O O O Si Si O O Si O O O Si O Si O O Si O O O O O Si O Si O Si Si O O Si Si Si O O O O O Si O O O O Si Si O O O O Hf Hf O Hf O O Hf O Hf O O Hf Hf O Hf O Hf O O O O O O Hf O O O O O Hf O Hf O O Hf Hf O O Hf O O O O O O O O O Hf O O O O Hf O O Hf Hf Hf O O Hf O Hf Hf O O O O O Hf O O Sc O O O Sc Sc O In O Sc O O O O Sc O O Sc In", "tags": "10000100011111010100010000011110100100011101110110011100100100010010101011121212111122212122221111112211112121212221212212112212111122222222112211111111111111111111", "positions_angstrom": [[5.075, 4.351, 10.224], [2.27, 1.735, 8.493], [4.449, 5.534, 6.295], [8.019, 7.15, 5.303], [8.524, 3.012, 6.527], [2.166, 5.156, 10.86], [5.318, 6.712, 5.555], [0.569, 9.319, 8.743], [6.514, 10.289, 7.793], [2.965, 0.78, 9.614], [0.321, 0.003, 13.52], [5.577, 8.653, 9.583], [1.502, 1.91, 11.681], [4.391, 1.826, 11.912], [6.81, 8.898, 8.611], [8.876, 6.23, 13.182], [5.598, 1.404, 5.93], [8.304, 9.097, 9.283], [6.651, 0.181, 6.195], [6.735, 7.722, 7.501], [9.37, 0.597, 7.946], [3.133, 7.274, 9.637], [8.494, 4.187, 7.64], [1.124, 5.967, 8.418], [9.398, 8.479, 6.994], [2.342, 7.92, 7.272], [1.857, 1.486, 6.905], [9.572, 3.143, 10.275], [4.311, 1.323, 10.354], [7.95, 9.022, 14.828], [8.296, 4.961, 12.362], [7.057, 4.287, 8.34], [7.676, 1.296, 13.645], [2.818, 5.676, 6.201], [5.484, 4.293, 8.685], [1.072, 5.787, 17.817], [4.62, 2.615, 6.428], [8.17, 0.663, 5.758], [8.886, 5.684, 7.224], [4.388, 7.932, 10.378], [1.91, 0.582, 10.858], [5.056, 6.815, 11.267], [1.88, 10.378, 6.673], [4.799, 8.696, 13.98], [0.613, 2.81, 10.73], [1.755, 6.362, 9.898], [4.791, 5.529, 7.891], [6.785, 2.656, 13.586], [3.814, 8.963, 11.555], [1.972, 9.331, 7.907], [1.638, 6.504, 6.952], [8.612, 1.916, 10.678], [5.807, 2.542, 12.247], [5.334, 5.273, 11.548], [9.27, 1.555, 6.623], [6.573, 7.714, 5.881], [0.753, 7.381, 10.65], [0.367, 1.914, 6.346], [4.869, 4.063, 5.696], [6.337, 9.836, 11.989], [4.868, 2.918, 8.029], [9.285, 6.987, 6.341], [3.149, 9.836, 8.899], [6.924, 5.341, 11.672], [9.59, 3.572, 8.668], [6.321, 9.27, 5.408], [4.911, 9.622, 12.687], [9.541, 9.507, 8.25], [9.288, 4.454, 11.211], [3.066, 2.214, 6.108], [0.974, 0.4, 17.879], [0.346, 6.641, 5.95], [4.433, 4.121, 19.292], [8.152, 4.045, 19.355], [6.215, 0.239, 15.978], [2.821, 0.404, 21.909], [7.755, 2.37, 18.554], [8.07, 9.496, 21.43], [4.459, 9.56, 19.107], [6.319, 7.091, 23.444], [9.643, 1.664, 18.046], [8.166, 5.211, 17.705], [9.818, 5.526, 19.77], [4.886, 1.696, 16.177], [9.82, 5.652, 21.92], [2.816, 4.277, 23.394], [8.074, 2.987, 23.017], [9.85, 6.866, 15.982], [4.572, 8.238, 23.014], [1.37, 4.152, 14.606], [1.072, 6.768, 21.628], [4.569, 1.522, 21.624], [4.571, 6.77, 21.626], [2.818, 9.528, 23.377], [4.068, 0.147, 17.543], [8.172, 9.49, 19.182], [2.696, 3.0, 19.531], [9.773, 0.228, 19.835], [4.978, 8.012, 17.822], [5.87, 2.834, 14.901], [9.819, 7.09, 23.443], [2.82, 5.651, 21.92], [2.659, 8.348, 19.055], [1.074, 4.232, 19.228], [2.876, 1.838, 15.961], [4.681, 2.64, 17.944], [6.32, 5.654, 21.918], [2.612, 1.613, 18.04], [9.824, 1.837, 23.437], [6.616, 6.795, 15.814], [8.07, 8.241, 23.015], [1.779, 6.512, 13.42], [8.075, 4.246, 21.438], [1.074, 1.521, 21.618], [1.066, 9.493, 21.43], [6.295, 5.093, 19.701], [6.323, 9.533, 23.386], [2.654, 7.069, 16.074], [4.576, 9.494, 21.431], [9.825, 4.28, 23.395], [1.064, 9.582, 19.351], [2.82, 1.834, 23.444], [6.314, 10.216, 19.653], [10.122, 8.301, 18.982], [4.566, 4.244, 21.438], [4.57, 2.987, 23.019], [1.047, 2.953, 17.544], [6.321, 4.28, 23.388], [3.047, 6.746, 17.886], [8.287, 7.158, 14.807], [9.616, 6.63, 18.023], [4.528, 5.372, 17.734], [8.069, 6.77, 21.626], [9.822, 0.402, 21.911], [6.32, 1.84, 23.44], [1.071, 8.237, 23.015], [6.32, 0.405, 21.912], [2.823, 7.088, 23.446], [9.82, 9.531, 23.386], [8.072, 1.521, 21.624], [1.609, 9.573, 13.555], [2.867, 5.493, 19.746], [1.073, 2.986, 23.016], [1.071, 4.242, 21.435], [2.84, 0.295, 19.792], [1.203, 6.08, 15.228], [-0.155, 0.319, 15.01], [9.699, 10.05, 12.463], [4.447, 4.841, 12.801], [0.854, 2.398, 15.393], [8.344, 0.45, 15.471], [9.395, 2.239, 16.182], [1.729, 8.167, 12.195], [2.939, 2.656, 12.096], [8.034, 0.372, 11.818], [7.886, 3.835, 13.468], [4.261, 0.612, 12.983], [8.574, -0.062, 17.513], [0.82, 1.579, 13.115], [6.382, 6.314, 17.765], [9.972, 3.044, 19.548], [7.759, 7.688, 18.409], [2.494, 4.761, 12.75], [5.717, 8.756, 15.753]]}, "run_times": ["melt and quench of 2 cells with the learned potential PET-MAD, 64 runs (164 atoms): 2,433 to 5,319 s each on 4 vCPUs (AMD EPYC, Intel Xeon).", "r²SCAN relaxation, 126 runs (164 atoms): 102 to 1,076 s each on 16 vCPUs (AMD EPYC, Intel Xeon).", "HSE06 single point, 4 runs (164 atoms): 652 to 1,494 s each on 16 vCPUs (AMD EPYC, Intel Xeon)."]}